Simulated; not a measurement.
{"formula": "Tm4O4(BO3)Cl", "space_group": "P2_1/c", "property": "relaxed structure and formation energy", "method": {"name": "r²SCAN", "program": "our DFT code", "known_error": "On compounds of trivalent lanthanides with 4f in the core in our tests, it missed measured volumes by 1.5% and five formation enthalpies by 0.1 eV per atom on average. Its competing phases and elements may have used any of our builds. Put on one zero, their energies agreed within 0.13 meV per atom in nine of ten, but about one magnetic run in fifty ended in another state."}, "notes": ["The hull is built from a list of measured and predicted phases of these elements, in the same method. Most of those were relaxed by a learned potential and then loosely by DFT, which in a few left the potential's cell as it was.", "A label such as Tm1 counts that element's sites, in the structure's order.", "Our list of phases has no other structure of this formula, so none was compared.", "Tm is calculated as trivalent, with its 4f electrons held in the core, so their moment and levels are left out. Its PAW file is pslibrary's, regenerated with an added f projector that was set by agreement with VASP.", "Holding 4f in the core leaves false steps in formation energy from one lanthanide to the next. In our tests against measurement, and relative to La₂O₃, the sesquioxides in plain r²SCAN are bound too weakly by 0.4 eV for each Pr, 0.25 for Nd and 0.1 for Sm, and too strongly by up to 0.1 for Tb to Er and 0.2 for Tm. Gd's and Lu's, with 4f in the valence, are 0.15 and 0.2 too weak on that scale. The steps are smaller in alloys. The energy above the hull mostly cancels these steps. A frozen 4f shell overstates the lanthanides' contraction. In our r²SCAN tests against measured cells, insulators' volumes were typically 2% too large with Pr or Nd and 1 to 2% too small with Dy to Tm, against 0.5% too large with Y, La or Lu. Tm's empty 4f level may really lie below the conduction band, and narrow the gap.", "The gap in r²SCAN is usually too narrow, unless a real 4f level lies inside it."], "values": {"formation_energy_eV_per_atom": -3.675, "energy_above_hull_meV_per_atom": 2, "band_gap_eV": 5.53, "gap_is_direct": false, "least_direct_gap_eV": 5.57, "density_g_per_cm3": 8.0, "volume_Å3_per_atom": 13.31, "magnetic_order_without_4f_moments": "none", "dimensions_of_bonding": 3, "is_polar": false, "nearest_neighbours_Å": {"B–O": 1.36, "Tm–O": 2.16, "Tm–Cl": 2.81}, "neighbours": {"Tm1": "7 O at 2.21 to 2.72 Å and 1 Cl at 3.27 Å [distorted TmO₇Cl cube]", "Tm2 and Tm3": "6 O at 2.18 to 2.31 Å and 1 Cl at 2.90 to 3.12 Å", "Tm4": "5 O at 2.16 to 2.30 Å and 2 Cl at 2.81 and 3.26 Å [1 more Cl at 3.73 Å]", "B": "3 O (1 at 1.36 and 2 at 1.37 Å)", "O1, O2 and O3": "4 Tm at 2.16 to 2.27 Å", "O4": "4 Tm at 2.22 to 2.26 Å", "O5": "1 B at 1.37 Å and 3 Tm (1 at 2.25, 1 at 2.31 and 1 at 2.50 Å)", "O6": "1 B at 1.37 Å and 3 Tm (1 at 2.29, 1 at 2.30 and 1 at 2.72 Å)", "O7": "1 B at 1.36 Å and 2 Tm at 2.20 and 2.22 Å", "Cl": "5 Tm at 2.81 to 3.27 Å"}, "shortest_distances_of_other_pairs_Å": {"Tm–B": 2.96, "Tm–Tm": 3.43}, "lowest_mixture_of_other_formulas": [{"formula": "Tm2O3", "space_group": "Ia-3", "share_of_atoms": 0.385, "formation_energy_eV_per_atom": -4.015, "structure_is_from": "the Materials Project"}, {"formula": "TmBO3", "space_group": "C2/c", "share_of_atoms": 0.385, "formation_energy_eV_per_atom": -3.434, "structure_is_by_analogy": true}, {"formula": "TmOCl", "space_group": "R-3m", "share_of_atoms": 0.231, "formation_energy_eV_per_atom": -3.519, "structure_is_from": "the Materials Project"}], "energy_above_that_mixture_meV_per_atom": 2}, "structure": {"cell": {"a": 8.403, "b": 7.875, "c": 11.953, "beta": 118.92}, "sites": [["Tm", "4e", 0.0677, 0.1403, 0.4184], ["Tm", "4e", 0.0722, 0.6169, 0.4067], ["Tm", "4e", 0.295, 0.1239, 0.7768], ["Tm", "4e", 0.3178, 0.6147, 0.7778], ["B", "4e", 0.3701, 0.1317, 0.0859], ["O", "4e", 0.04, 0.1226, 0.5971], ["O", "4e", 0.0765, 0.6205, 0.5928], ["O", "4e", 0.1809, 0.1176, 0.2825], ["O", "4e", 0.1874, 0.6374, 0.2716], ["O", "4e", 0.2705, 0.1091, 0.9559], ["O", "4e", 0.3869, 0.2072, 0.6334], ["O", "4e", 0.4415, 0.5022, 0.6674], ["Cl", "4e", 0.3802, 0.6552, 0.0293]], "relaxed_in": "r²SCAN", "before_relaxation": {"source": "a calculated one from the Materials Project", "space_group": "P2_1/c", "cell": {"a": 8.491, "b": 7.957, "c": 12.081, "beta": 119.3}, "sites": [["Tm", "4e", 0.0677, 0.1393, 0.4182], ["Tm", "4e", 0.0737, 0.6174, 0.4078], ["Tm", "4e", 0.2958, 0.1247, 0.7776], ["Tm", "4e", 0.3173, 0.6147, 0.7783], ["B", "4e", 0.3698, 0.1306, 0.0861], ["O", "4e", 0.04, 0.1224, 0.5972], ["O", "4e", 0.0745, 0.6211, 0.5927], ["O", "4e", 0.1798, 0.1171, 0.2824], ["O", "4e", 0.1894, 0.6373, 0.2729], ["O", "4e", 0.2719, 0.1092, 0.9558], ["O", "4e", 0.3867, 0.209, 0.6341], ["O", "4e", 0.4391, 0.5044, 0.6667], ["Cl", "4e", 0.3806, 0.6516, 0.0306]]}}, "notes_on_the_results": {"notes": ["DFT reaches this structure both by itself and after a learned potential has taken the relaxation's first steps. No distortion of lower symmetry was looked for, except any that an order of spins or orbitals brings, so the crystal may be unstable against one.", "Through its 5 to 7 O and 1 to 2 Cl, each Tm shares edges with 7 to 11 Tm and 0 to 1 B, and corners with 1 to 4 Tm and 0 to 3 B. Through its 3 O, B shares an edge with 1 Tm, and corners with 6 Tm.", "The formation energy is relative to hcp Tm (taken without spin, though weak 5d moments would lower that metal by about 25 meV per atom in r²SCAN with 4f frozen), α-rhombohedral B, O₂ molecules and Cl₂ molecules.", "The relaxed crystal is itself among the listed phases, one from the Materials Project, and the Materials Project or the COD lists a sample in its space group.", "No moments survive from a start with parallel spins.", "The band gap is indirect, from Γ to a point near k = (0.42, 0, −0.53). The least direct gap lies at Γ. Here k is in the reciprocal axes of the conventional cell."]}, "run_times": {"relaxation_and_ground_state": ["The learned potential PET-OMat, first guess at the structure, which DFT may not use (52 atoms): 13 s on 4 vCPUs (AMD EPYC).", "Our DFT code, r²SCAN single point, 3 runs (52 atoms): from 22 s to 26 s (both of those: 18 k-points, spin-polarised) on 16 vCPUs (AMD EPYC), summing to 73 s.", "Our DFT code, r²SCAN relaxation, 2 runs (52 atoms): 20 s (12 k-points, 5 steps) and 24 s (18 k-points, 7 steps) on 16 vCPUs (AMD EPYC).", "Our DFT code, r²SCAN single point with band energies, 3 runs (52 atoms, 18 k-points): from 15 s (bands at 10 k-points) to 35 s (bands at 60 k-points) on 16 vCPUs (AMD EPYC), summing to 68 s.", "Together these used 50 vCPU-minutes."]}}